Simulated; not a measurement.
{"formula": "MnPdSi", "space_group": "P-62m", "property": "relaxed structure and formation energy", "method": {"name": "r²SCAN", "program": "dft", "known_error": "On magnetic metals in our tests, it missed measured formation enthalpies by 0.08 eV per atom and volumes by 2% on average. Its competing phases and elements may have used any of our builds. Put on one zero, their energies agreed within 0.13 meV per atom in nine of ten, but about one magnetic run in fifty ended in another state."}, "notes": ["A learned potential took the relaxation's first steps, and DFT finished it. No distortion of lower symmetry was looked for, except any that an order of spins or orbitals brings, so the crystal may be unstable against one.", "The hull is built from a list of measured and predicted phases of these elements, in the same method. Most of those were relaxed by a learned potential and then loosely by DFT, which in a few left the potential's cell as it was.", "In our tests the cohesive energies of 22 transition metals missed by 0.4 eV per atom on average, and a compound carries its elements' errors in proportion.", "The states at the Fermi level are averaged over about 0.1 eV.", "A label such as Si1 counts that element's sites, in the structure's order.", "r²SCAN can give a metal moments that are too large, or that the real one lacks, and can choose the wrong order.", "r²SCAN's large moments on Mn made several metals' volumes over 5% too large in our tests."], "caution": "Some of these results are doubtful; see the notes after them.", "values": {"formation_energy_eV_per_atom": -0.526, "energy_above_hull_meV_per_atom": 1, "cohesive_energy_eV_per_atom": 4.53, "band_gap_eV": 0.0, "states_at_fermi_level_per_eV_per_atom": 0.22, "unenhanced_sommerfeld_coefficient_mJ_per_K2_per_mol_of_atoms": 0.52, "density_g_per_cm3": 7.34, "volume_Å3_per_atom": 14.29, "magnetic_order": "antiferromagnetic", "kind_of_order_is_decided_in_this_method": true, "net_moment_μB_per_formula_unit": 0.0, "dimensions_of_bonding": 3, "is_polar": false, "nearest_neighbours_Å": {"Pd–Si": 2.41, "Mn–Si": 2.63}, "neighbours": {"Mn": "5 Si (1 at 2.63 and 4 at 2.65 Å) and 6 Pd (2 at 2.79 and 4 at 2.93 Å)", "Pd": "4 Si (2 at 2.41 and 2 at 2.45 Å), 6 Mn (2 at 2.79 and 4 at 2.93 Å) and 2 Pd at 2.86 Å", "Si1": "6 Pd at 2.45 Å and 3 Mn at 2.63 Å", "Si2": "3 Pd at 2.41 Å and 6 Mn at 2.65 Å"}, "shortest_distances_of_other_pairs_Å": {"Mn–Mn": 3.34, "Si–Si": 3.63}, "lowest_mixture_of_other_formulas": [{"formula": "Mn5Si3", "space_group": "P6_3/mcm", "share_of_atoms": 0.485, "formation_energy_eV_per_atom": -0.378, "structure_is_from": "the Materials Project"}, {"formula": "Pd2Si", "space_group": "P-62m", "share_of_atoms": 0.455, "formation_energy_eV_per_atom": -0.683, "structure_is_from": "the Materials Project"}, {"formula": "MnPd", "space_group": "P4/mmm", "share_of_atoms": 0.061, "formation_energy_eV_per_atom": -0.544, "structure_is_from": "the Materials Project"}], "energy_above_that_mixture_meV_per_atom": 1}, "structure": {"cell": {"a": 6.395, "c": 3.632}, "sites": [["Mn", "3f", 0.4115, 0, 0], ["Pd", "3g", 0.7419, 0, 0.5], ["Si", "1a", 0, 0, 0], ["Si", "2d", "1/3", "2/3", 0.5]], "relaxed_in": "r²SCAN", "before_relaxation": {"source": "a calculated one from the Alexandria database", "space_group": "P-62m", "cell": {"a": 6.46, "c": 3.524}, "sites": [["Mn", "3f", 0.4028, 0, 0], ["Pd", "3g", 0.7364, 0, 0.5], ["Si", "1a", 0, 0, 0], ["Si", "2d", "1/3", "2/3", 0.5]]}}, "notes_on_the_results": {"notes": ["The formation energy is relative to antiferromagnetic δ-Mn (lower in r²SCAN than its usual form), fcc Pd (ferromagnetic in r²SCAN, unlike the real metal; the moments lower that metal by about 10 meV per Pd atom) and diamond Si.", "Another structure of this formula, one built by analogy with a form of MnNiSi, in space group Pnma, lies 9 meV per atom above the crystal.", "In its magnetic order, a distortion shifts atoms by up to 0.01 Å, which is averaged out in the structure that is given.", "Its electrons could fill whole bands, but these overlap the next by at least 0.89 eV."]}, "run_times": {"relaxation_and_ground_state": ["The learned potential PET-OMat, first guess at the structure, which DFT may not use (9 atoms): 8 s on 4 vCPUs (AMD EPYC).", "r²SCAN single point, 7 runs (spin-polarised): from 16 s (9 atoms, 112 k-points) to 52 s (9 atoms, 1,024 k-points) on 4 vCPUs (Intel Xeon), summing to 4.0 min.", "r²SCAN single point, 10 runs (spin-polarised): from 9 s (18 atoms, 180 k-points, light settings) to 50 s (36 atoms, 256 k-points) on 16 vCPUs, summing to 3.0 min.", "r²SCAN relaxation, 3 runs (spin-polarised): from 15 s (9 atoms, 396 k-points, 6 steps) to 69 s (36 atoms, 108 k-points, 5 steps) on 16 vCPUs (Intel Xeon), summing to 2.1 min.", "r²SCAN single point with band energies (36 atoms, 256 k-points, bands at 72 k-points, spin-polarised): 80 s on 16 vCPUs (AMD EPYC).", "Together these used 2.0 vCPU-hours."]}}